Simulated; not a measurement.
{"formula": "Cs2LiAl3F12", "space_group": "R-3m", "property": "relaxed structure and formation energy", "method": {"name": "r²SCAN", "program": "dft", "known_error": "On oxides and halides in our tests, it missed measured formation enthalpies by 0.07 eV per atom and volumes by 1% on average. Its competing phases and elements may have used one too. Put on one zero, their energies agreed within 0.13 meV per atom in nine of ten, but about one magnetic run in fifty ended in another state."}, "notes": ["A learned potential took the relaxation's first steps, and DFT finished it. No distortion of lower symmetry was looked for, except any that an order of spins or orbitals brings, so the crystal may be unstable against one.", "The hull is built from a list of measured and predicted phases of these elements, in the same method. Most of those were relaxed by a learned potential and then loosely by DFT, which in a few left the potential's cell as it was.", "A label such as F1 counts that element's sites, in the structure's order.", "The formation energy is relative to bcc Cs, bcc Li, fcc Al and F₂ molecules.", "Our list of phases has no other structure of this formula, so none was compared.", "The gap of a halide in r²SCAN is typically 25 to 35% too narrow, by our tests."], "structure": {"cell": {"a": 6.974, "c": 17.488}, "sites": [["Cs", "6c", 0, 0, 0.373], ["Li", "3a", 0, 0, 0], ["Al", "9d", 0.5, 0, 0.5], ["F", "18h", 0.1255, 0.8745, 0.1821], ["F", "18h", 0.1385, 0.8615, 0.9317]], "relaxed_in": "r²SCAN", "before_relaxation": {"source": "a measured one from the Crystallography Open Database", "space_group": "R-3m", "cell": {"a": 6.977, "c": 17.562}, "sites": [["Cs", "6c", 0, 0, 0.374], ["Li", "3a", 0, 0, 0], ["Al", "9d", 0.5, 0, 0.5], ["F", "18h", 0.1367, 0.8633, 0.1833], ["F", "18h", 0.1383, 0.8617, 0.9367]]}}, "values": {"formation_energy_eV_per_atom": -3.678, "energy_above_hull_meV_per_atom": 0, "cohesive_energy_eV_per_atom": 5.03, "band_gap_eV": 8.32, "gap_is_direct": false, "least_direct_gap_eV": 8.44, "density_g_per_cm3": 3.93, "volume_Å3_per_atom": 13.64, "magnetic_order": "none", "dimensions_of_bonding": 3, "is_polar": false, "nearest_neighbours_Å": {"Al–F": 1.75, "Li–F": 2.06, "Cs–F": 3.02}, "neighbours": {"Cs": "15 F (3 at 3.02, 3 at 3.18 and 9 at 3.54 Å) [3 more F at 3.67 Å]", "Li": "6 F at 2.06 Å [LiF₆ octahedron]", "Al": "6 F (2 at 1.75 and 4 at 1.84 Å) [AlF₆ octahedron]", "F1": "2 Al at 1.84 Å (143° apart) and 2 Cs at 3.18 and 3.54 Å", "F2": "1 Al at 1.75 Å, 1 Li at 2.06 Å and 3 Cs (1 at 3.02 and 2 at 3.54 Å)"}, "shortest_distances_of_other_pairs_Å": {"Al–Al": 3.49, "Li–Al": 3.54}, "lowest_mixture_of_other_formulas": [{"formula": "CsAlF4", "space_group": "P-62m", "share_of_atoms": 0.667, "formation_energy_eV_per_atom": -3.653, "structure_is_from": "the Materials Project"}, {"formula": "Li3AlF6", "space_group": "C2/c", "share_of_atoms": 0.185, "formation_energy_eV_per_atom": -3.476, "structure_is_from": "the Materials Project"}, {"formula": "AlF3", "space_group": "R-3c", "share_of_atoms": 0.148, "formation_energy_eV_per_atom": -3.87, "structure_is_from": "the Materials Project"}], "energy_above_that_mixture_meV_per_atom": -25}, "measured": ["Measured at an unlisted temperature: a = 6.977 Å and c = 17.562 Å (Courbion et al., Materials Research Bulletin, 1974; COD 1000165). The relaxed volume is 0.5% smaller. In the measured cell, the relaxed fractional coordinates put every atom within 0.14 Å of its measured place. One Al atom's 6 nearest F in the measured crystal lie at a mean of 1.87 Å, and in the relaxed one the same atoms lie at a mean of 1.81 Å. Either the calculation or the measurement may be at fault, since published coordinates are often much less sure than the cell.", "Measured: volume 13.71 Å³/atom (diffraction)."], "notes_on_the_results": {"notes": ["Through its 6 F, Li shares corners with 6 Al. Through its 6 F, Al shares corners with 2 Li and 4 Al (Al–F–Al 143°). That count leaves out Cs.", "The relaxed crystal is itself among the listed phases, one from the Materials Project, and the Materials Project or the COD lists a sample in its space group.", "No moments survive from a start with parallel spins.", "The band gap is indirect, from a point near k = (0.21, 0, 1.31) to Γ. The least direct gap lies at Γ. Here k is in the reciprocal axes of the conventional cell."]}, "run_times": {"relaxation_and_ground_state": ["r²SCAN single point, 2 runs (18 atoms): 11 s (50 k-points, spin-polarised) and 13 s (196 k-points) on 4 vCPUs (AMD EPYC).", "r²SCAN relaxation (18 atoms, 50 k-points, 5 steps): 15 s on 4 vCPUs (AMD EPYC).", "r²SCAN single point with band energies, 3 runs (18 atoms, 50 k-points): from 6 s (bands at 11 k-points) to 12 s (bands at 33 k-points) on 4 vCPUs (AMD EPYC), summing to 27 s.", "Together these used 4.4 vCPU-minutes."]}}